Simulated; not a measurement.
{"formula": "Hf2AlSi", "space_group": "P2_1/m", "property": "relaxed structure and formation energy", "method": {"name": "r²SCAN", "program": "dft", "known_error": "On alloys and other crystals with few anions or none in our tests, it missed measured formation enthalpies by 0.05 eV per atom and volumes by 1.5% on average. Its competing phases and elements may have used any of our builds. Put on one zero, their energies agreed within 0.13 meV per atom in nine of ten, but about one magnetic run in fifty ended in another state."}, "notes": ["A learned potential took the relaxation's first steps, and DFT finished it. No distortion of lower symmetry was looked for, except any that an order of spins or orbitals brings, so the crystal may be unstable against one.", "The values with spin–orbit coupling rest on a further run, with no atom moved. All the others leave it out.", "The hull is built from a list of measured and predicted phases of these elements, in the same method. Most of those were relaxed by a learned potential and then loosely by DFT, which in a few left the potential's cell as it was.", "In our tests the cohesive energies of 22 transition metals missed by 0.4 eV per atom on average, and a compound carries its elements' errors in proportion.", "The states at the Fermi level are averaged over about 0.1 eV.", "A label such as Hf1 counts that element's sites, in the structure's order.", "The formation energy is relative to hcp Hf, fcc Al and diamond Si."], "values": {"formation_energy_eV_per_atom": -0.666, "energy_above_hull_meV_per_atom": 52, "cohesive_energy_eV_per_atom": 5.91, "band_gap_eV": 0.0, "states_at_fermi_level_per_eV_per_atom": 0.46, "unenhanced_sommerfeld_coefficient_mJ_per_K2_per_mol_of_atoms": 1.09, "density_g_per_cm3": 9.51, "volume_Å3_per_atom": 17.99, "magnetic_order": "none", "formation_energy_with_spin_orbit_eV_per_atom": -0.668, "band_gap_with_spin_orbit_eV": 0.0, "states_at_fermi_level_with_spin_orbit_per_eV_per_atom": 0.48, "dimensions_of_bonding": 3, "is_polar": false, "nearest_neighbours_Å": {"Al–Si": 2.47, "Hf–Si": 2.72}, "neighbours": {"Hf1": "3 Si (2 at 2.73 and 1 at 2.95 Å), 4 Al (1 at 2.77, 2 at 2.80 and 1 at 2.92 Å) and 9 Hf at 3.39 to 3.78 Å", "Hf2": "4 Si (2 at 2.72, 1 at 2.75 and 1 at 2.98 Å), 3 Al (2 at 2.79 and 1 at 2.95 Å) and 9 Hf at 3.30 to 3.78 Å", "Al": "2 Si at 2.47 Å (100° apart) and 7 Hf at 2.77 to 2.95 Å", "Si": "2 Al at 2.47 Å (100° apart) and 7 Hf at 2.72 to 2.98 Å"}, "shortest_distances_of_other_pairs_Å": {"Al–Al": 3.78, "Si–Si": 3.78}, "lowest_mixture_of_other_formulas": [{"formula": "Hf3Si2", "space_group": "P4/mbm", "share_of_atoms": 0.625, "formation_energy_eV_per_atom": -0.843, "structure_is_from": "the Materials Project"}, {"formula": "HfAl2", "space_group": "P6_3/mmc", "share_of_atoms": 0.375, "formation_energy_eV_per_atom": -0.512, "structure_is_from": "the Materials Project"}], "energy_above_that_mixture_meV_per_atom": 52}, "structure": {"cell": {"a": 5.372, "b": 3.78, "c": 7.57, "beta": 110.5}, "sites": [["Hf", "2e", 0.2037, 0.25, 0.4207], ["Hf", "2e", 0.7308, 0.25, 0.9318], ["Al", "2e", 0.6243, 0.25, 0.2885], ["Si", "2e", 0.1386, 0.25, 0.7919]], "relaxed_in": "r²SCAN", "before_relaxation": {"source": "a calculated one from the Alexandria database", "space_group": "P2_1/m", "cell": {"a": 5.387, "b": 3.797, "c": 7.601, "beta": 110.4}, "sites": [["Hf", "2e", 0.2019, 0.25, 0.4211], ["Hf", "2e", 0.7311, 0.25, 0.9325], ["Al", "2e", 0.6222, 0.25, 0.289], ["Si", "2e", 0.1386, 0.25, 0.792]]}}, "notes_on_the_results": {"notes": ["Another structure of this formula, one from the Materials Project in space group Amm2, lies 1 meV per atom below the crystal, which counts as a tie, and has nearly the same volume.", "No lower state came from starting with parallel spins."]}, "run_times": {"relaxation_and_ground_state": ["The learned potential PET-MAD, first guess at the structure, which DFT may not use (8 atoms): 15 s on 4 vCPUs (AMD EPYC).", "r²SCAN single point, 4 runs (8 atoms): from 11 s (240 k-points, light settings) to 17 s (240 k-points, spin-polarised, light settings) on 4 vCPUs (Intel Xeon), summing to 54 s.", "r²SCAN single point (8 atoms, 630 k-points): 20 s on 16 vCPUs (Intel Xeon).", "r²SCAN relaxation (8 atoms, 270 k-points, 6 steps): 11 s on 16 vCPUs (Intel Xeon).", "r²SCAN single point with band energies (8 atoms, 324 k-points, bands at 416 k-points): 13 s on 16 vCPUs (AMD EPYC).", "r²SCAN single point with density of states (8 atoms, 150 k-points, 1,200-point k-mesh for the density of states): 13 s on 16 vCPUs (Intel Xeon).", "r²SCAN+SOC single point with density of states (8 atoms, 150 k-points, 1,200-point k-mesh for the density of states): 38 s on 16 vCPUs (Intel Xeon).", "Together these used 30 vCPU-minutes."]}}